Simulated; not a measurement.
{"formula": "Ag3In2Ga", "space_group": "Cmcm", "property": "plasma frequency and Fermi velocity", "method": {"name": "r²SCAN", "program": "The DFT code and BoltzTraP2 26.3.1", "known_error": "In our tests on 28 metals, its plasma frequencies missed the measured ones by 13% in the median and were mostly too high, most of all in the magnets Fe and FeSn, at 1.7 and 2.6 times the measured."}, "notes": ["BoltzTraP2 interpolated the bands from 7168 irreducible k-points. The sums over the Fermi surface are at 300 K, without spin–orbit coupling. The plasma frequency is Drude's, unscreened. All electrons are taken to have one mean free path λ, which isn't calculated. Correlations that make electrons heavier are left out."], "structure": {"cell": {"a": 10.14, "b": 8.625, "c": 5.593}, "sites": [["Ag", "4a", 0, 0, 0], ["Ag", "8e", 0.3541, 0, 0], ["In", "8g", 0.174, 0.2113, 0.25], ["Ga", "4c", 0, 0.7258, 0.25]], "relaxed_in": "r²SCAN", "starting_structure": "a calculated one from the Alexandria database"}, "values": {"plasma_frequency_eV": 7.19, "rms_fermi_velocity_1e5_m_per_s": 10.8, "resistivity_times_mean_free_path_1e-16_ohm_m2": 10.7, "lowest_plasma_frequency_eV": 7.02, "highest_plasma_frequency_eV": 7.45, "resistivity_times_mean_free_path_along_best_axis_1e-16_ohm_m2": 9.51, "resistivity_times_mean_free_path_along_worst_axis_1e-16_ohm_m2": 11.6}, "ground_state": {"method": "r²SCAN", "program": "dft", "energy_above_hull_meV_per_atom": 69, "magnetic_order": "none"}, "notes_on_the_results": {"notes": ["The plasma frequency is 7.45 eV along c, 7.10 along a and 7.02 along b, with a root mean square of 7.19. On their own k-mesh, these sums have 0.35 states per eV and atom at the Fermi level.", "The resistivity times λ is 9.51 × 10⁻¹⁶ Ω m² along c, 11.1 along a and 11.6 along b, with a harmonic mean of 10.7."]}, "run_times": {"this_property": ["r²SCAN single point with band energies, 20 runs (12 atoms, 180 k-points): from 10 s (bands at 58 k-points) to 69 s (bands at 320 k-points) on 16 vCPUs, summing to 11 min.", "BoltzTraP2, band interpolation and Boltzmann transport, 5 runs (12 atoms, 8 bands): from 12 s (58 irreducible k-points) to 44 s (2,592 irreducible k-points) on 4 vCPUs (Intel Xeon), summing to 1.8 min.", "BoltzTraP2, band interpolation and Boltzmann transport (12 atoms, 8 bands, 7,168 irreducible k-points): 3.9 min on 32 vCPUs (AMD EPYC).", "Together these used 5.0 vCPU-hours."]}}